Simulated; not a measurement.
{"formula": "NbCuGe", "space_group": "Pnma", "property": "Bader charges", "method": {"name": "r²SCAN, with Bader's analysis of the density", "program": "our DFT code", "known_error": "In our tests on over 100 crystals, our DFT code's and VASP's mean charges of an element differed by 0.01 e in the median, and by about 0.3 e at most, in perchlorates, where our DFT code's match a calculation with all the electrons."}, "notes": ["A Bader charge is not an oxidation state: in a salt it's usually smaller, and in an alloy it also counts how the atoms share the space.", "Our own script averages the atoms' charges, and gives any maximum of the density on a bond between two like atoms of a non-metal or metalloid to those atoms.", "Electrons between the atoms, as in an electride, count as an atom's unless the density has a maximum there."], "values": {"mean_charges_e": {"Nb": 1.02, "Cu": -0.26, "Ge": -0.76}, "mean_basin_volumes_Å3": {"Nb": 15.0, "Cu": 12.6, "Ge": 16.5}}, "structure": {"cell": {"a": 6.381, "b": 3.736, "c": 7.411}, "sites": [["Nb", "4c", 0.0159, 0.25, 0.1652], ["Cu", "4c", 0.1584, 0.25, 0.5723], ["Ge", "4c", 0.283, 0.25, 0.8784]], "relaxed_in": "r²SCAN", "starting_structure": "a calculated one from the Alexandria database"}, "ground_state": {"method": "r²SCAN", "program": "our DFT code", "energy_above_hull_meV_per_atom": 15, "magnetic_order": "none"}, "notes_on_the_results": {"notes": ["The remaining notes are on the crystal's structure and ground state.", "The crystal lies 15 meV per atom above another structure of this formula, one from OQMD in space group P4/nmm."]}, "run_times": {"this_property": ["Our DFT code, r²SCAN single point with Bader charges (12 atoms, 500 k-points): 88 s on 4 vCPUs (Intel Xeon)."]}}